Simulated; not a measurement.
{"formula": "Mo5Si3", "space_group": "I4/mcm", "property": "dilute substitutional solute", "of": {"solute": "Fe"}, "method": {"name": "r²SCAN supercell, relaxed in a fixed cell and corrected for its strain", "program": "dft", "known_error": "In pure non-magnetic metals, plain r²SCAN missed 22 measured heats of solution by 0.13 eV on average and up to 0.5, 32 changes of volume by 0.6 Å³ and up to 3.8, with transition metals' the worst, and 18 bindings with a vacancy by 0.07 eV and up to 0.2, and all three heats at saturation were 0.3 to 0.7 eV too high; no compound was checked."}, "notes": ["One atom of Fe took the place of one of Mo or Si in a supercell of 48 atoms that repeats every 9.6 Å, and the atoms were relaxed in the fixed cell. Each of four unlike sites was calculated.", "No site between the atoms was calculated. Each relaxation kept its starting symmetry, so a lower form with less would have been missed. Zero-point motion and the entropy of vibrations are left out.", "An element's sites are numbered in the order in which the structure lists them."], "values": {"replaces": "Mo", "site": ["Mo", "4b", 0, 0.5, 0.25], "heat_of_solution_from_its_element_eV": 0.12, "chemical_potential_of_the_replaced_atom_for_that_heat_from_its_element_eV": -0.31, "heat_of_solution_at_saturation_eV": 0.26, "change_of_volume_Å3_per_solute_atom": -3.6, "solute_moment_μB": 2.5}, "structure": {"cell": {"a": 9.64, "c": 4.895}, "sites": [["Mo", "4b", 0, 0.5, 0.25], ["Mo", "16k", 0.0768, 0.2239, 0], ["Si", "4a", 0, 0, 0.25], ["Si", "8h", 0.1672, 0.6672, 0]], "relaxed_in": "r²SCAN", "starting_structure": "a measured one from the Crystallography Open Database"}, "ground_state": {"method": "r²SCAN", "program": "dft", "energy_above_hull_meV_per_atom": 0, "magnetic_order": "none"}, "notes_on_the_results": {"notes": ["Its heat of solution on Mo1 is 0.12 eV, counted from ferromagnetic bcc Fe (space group Im-3m). That is for the growth of the host that favours the solute most, with a chemical potential, counted from the element at 0 K, of −0.31 eV for Mo, in equilibrium with solid MoSi₂ from the Materials Project. It would be 0.50 eV on Si1, 0.52 eV on Mo2 and 0.68 eV on Si2, in the growth that favours each. So those differences aren't site preferences. In a growth in which the host is poorest in Mo, the Fe prefers the site of Mo1 to that of Si1 by 0.58 eV. In a growth in which the host is poorest in Si, the Fe prefers the site of Mo1 to that of Si1 by 0.26 eV. At saturation the heat on Mo1 is 0.26 eV, with chemical potentials, counted from the elements at 0 K, of −0.14 eV for Fe and −0.31 eV for Mo, in equilibrium with solid MoSi₂ from the Materials Project and solid MoFeSi from our own calculations. That heat depends on how stable solid MoFeSi really is, for which only a predicted structure was used. The higher that is, the less dissolves. r²SCAN puts the magnetic metal Fe too low in energy beside many of its compounds, so a heat that is counted from it may be some tenths of an eV too high, above all where the solute loses its moment.", "Relaxing moves the nearest atoms: 2 Mo by 0.02 Å inwards on average; 4 Si by 0.08 Å inwards on average. By the cell's stress and the host's bulk modulus, each atom of Fe would shrink the crystal by 3.6 Å³, or 25% of a mean atom's volume. The Fe has a moment of 2.50 μB. A real solute's may fluctuate or be screened, which this calculation can't show, and its size and heat depend on it. The cell has a net moment of 2.79 μB, along the solute's."]}, "run_times": {"this_property": ["Choice of a supercell: 2 s on 16 vCPUs (AMD EPYC).", "r²SCAN single point, 11 runs: from 31 s (48 atoms, 3×3×3 k-mesh, spin-polarised) to 5.4 min (48 atoms, 200 k-points, spin-polarised) on 16 vCPUs (AMD EPYC), summing to 22 min.", "r²SCAN relaxation in a fixed cell, 12 runs (48 atoms, 3×3×3 k-mesh): from 21 s (4 steps) to 1.8 min (spin-polarised, 5 steps) on 16 vCPUs (AMD EPYC), summing to 9.7 min.", "Together these used 8.3 vCPU-hours.", "Its runs, timed or not, include those on the perfect crystal, but not any shared ones behind its elements' energies and its competing phases."]}}